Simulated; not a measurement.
{"formula": "V2MnRh", "space_group": "P4/mmm", "property": "relaxed structure and formation energy", "method": {"name": "r²SCAN", "program": "dft", "known_error": "On magnetic metals in our tests, it missed measured formation enthalpies by 0.08 eV per atom and volumes by 2% on average. Its competing phases and elements may have used any of our builds. Put on one zero, their energies agreed within 0.13 meV per atom in nine of ten, but about one magnetic run in fifty ended in another state."}, "notes": ["A learned potential took the relaxation's first steps, and DFT finished it. No distortion of lower symmetry was looked for, except any that an order of spins or orbitals brings, so the crystal may be unstable against one.", "The hull is built from a list of measured and predicted phases of these elements, in the same method. Most of those were relaxed by a learned potential and then loosely by DFT, which in a few left the potential's cell as it was.", "In our tests the cohesive energies of 22 transition metals missed by 0.4 eV per atom on average, and a compound carries its elements' errors in proportion.", "The states at the Fermi level are averaged over about 0.1 eV.", "The formation energy is relative to bcc V, antiferromagnetic δ-Mn (lower in r²SCAN than its usual form) and fcc Rh.", "Our list of phases has no other structure of this formula, so none was compared.", "r²SCAN can give a metal moments that are too large, or that the real one lacks, and can choose the wrong order.", "r²SCAN's large moments on V made several metals' volumes over 5% too large in our tests."], "structure": {"cell": {"a": 2.961, "c": 6.165}, "sites": [["V", "2g", 0, 0, 0.2395], ["Mn", "1c", 0.5, 0.5, 0], ["Rh", "1d", 0.5, 0.5, 0.5]], "relaxed_in": "r²SCAN", "before_relaxation": {"source": "a calculated one from the Alexandria database", "space_group": "P4/mmm", "cell": {"a": 2.847, "c": 6.347}, "sites": [["V", "2g", 0, 0, 0.2252], ["Mn", "1c", 0.5, 0.5, 0], ["Rh", "1d", 0.5, 0.5, 0.5]]}}, "values": {"formation_energy_eV_per_atom": -0.265, "energy_above_hull_meV_per_atom": 93, "cohesive_energy_eV_per_atom": 4.77, "band_gap_eV": 0.0, "states_at_fermi_level_per_eV_per_atom": 0.79, "unenhanced_sommerfeld_coefficient_mJ_per_K2_per_mol_of_atoms": 1.86, "density_g_per_cm3": 7.98, "volume_Å3_per_atom": 13.51, "magnetic_order": "ferrimagnetic", "kind_of_order_is_decided_in_this_method": true, "net_moment_μB_per_formula_unit": 1.21, "dimensions_of_bonding": 3, "is_polar": false, "nearest_neighbours_Å": {"V–Mn": 2.56, "V–Rh": 2.64}, "neighbours": {"V": "4 Mn at 2.56 Å, 4 Rh at 2.64 Å and 6 V (1 at 2.95, 4 at 2.96 and 1 at 3.21 Å)", "Mn": "8 V at 2.56 Å, 4 Mn at 2.96 Å and 2 Rh at 3.08 Å", "Rh": "8 V at 2.64 Å, 4 Rh at 2.96 Å and 2 Mn at 3.08 Å"}, "lowest_mixture_of_other_formulas": [{"formula": "V3Rh", "space_group": "Pm-3n", "share_of_atoms": 0.6, "formation_energy_eV_per_atom": -0.365, "structure_is_from": "the Materials Project"}, {"formula": "Mn2Rh", "space_group": "Cmcm", "share_of_atoms": 0.3, "formation_energy_eV_per_atom": -0.39, "structure_is_from": "Alexandria"}, {"formula": "VMn", "space_group": "Pm-3m", "share_of_atoms": 0.1, "formation_energy_eV_per_atom": -0.224, "structure_is_from": "the Materials Project"}], "energy_above_that_mixture_meV_per_atom": 93}, "run_times": {"relaxation_and_ground_state": ["The learned potential PET-OMat, first guess at the structure, which DFT may not use (4 atoms): 7 s on 4 vCPUs (Intel Xeon).", "r²SCAN single point, 9 runs (spin-polarised): from 31 s (4 atoms, 192 k-points) to 4.2 min (8 atoms, 288 k-points, light settings) on 4 vCPUs (AMD EPYC), summing to 20 min.", "r²SCAN relaxation, 2 runs (4 atoms): 13 s (648 k-points, 10 steps) and 22 s (726 k-points, spin-polarised, 8 steps) on 4 vCPUs (AMD EPYC).", "r²SCAN relaxation, 6 runs (spin-polarised): from 17 s (8 atoms, 324 k-points, 9 steps) to 31 s (8 atoms, 360 k-points, 10 steps) on 16 vCPUs (AMD EPYC), summing to 2.3 min.", "r²SCAN single point, 8 runs: from 5 s (4 atoms, 576 k-points, light settings) to 28 s (8 atoms, 864 k-points, spin-polarised) on 4 vCPUs (AMD EPYC), summing to 1.7 min.", "r²SCAN relaxation, with its SCF unconverged (8 atoms, 384 k-points, spin-polarised, 1 step): 49 s on 16 vCPUs (AMD EPYC).", "r²SCAN relaxation (8 atoms, 384 k-points, spin-polarised, 6 steps): 3.6 min on 16 vCPUs (AMD EPYC).", "r²SCAN single point with band energies (4 atoms, 3,872 k-points, bands at 337 k-points, spin-polarised): 14 s on 16 vCPUs (AMD EPYC).", "Together these used 3.4 vCPU-hours."]}}